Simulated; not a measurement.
{"formula": "Cu2HgSiTe3S", "space_group": "Cm", "property": "spin–orbit splittings at the band edges", "method": {"name": "r²SCAN with spin–orbit coupling", "program": "dft", "known_error": "In our tests on 11 semiconductors with no atom heavier than tellurium, r²SCAN's split-off energies were typically 5% under the measured ones (in Carrier and Wei, arXiv:cond-mat/0403409), while its gaps are usually too narrow, and its spin splittings have had only one test against measurement (Sakano et al., arXiv:1205.3005)."}, "notes": ["The bands, and so the gap, were made self-consistent with spin–orbit coupling, with no atom moved.", "Coordinates of k are in the reciprocal axes of the conventional cell.", "The remaining notes are on the crystal's structure and ground state.", "The ground state's two gaps alone don't show whether spin–orbit coupling has inverted the bands.", "r²SCAN+rVV10 puts Cu's and Ag's filled d levels too high, so such a compound's gap is typically 0.6 to 1.1 eV too narrow, and can close."], "caution": "Some of these results are doubtful; see the notes after them.", "structure": {"cell": {"a": 8.411, "b": 8.466, "c": 7.002, "beta": 125.91}, "sites": [["Cu", "4b", 0, 0.2233, 0], ["Hg", "2a", 0.5018, 0, 0.4775], ["Si", "2a", 0.0093, 0, 0.455], ["Te", "2a", 0.6353, 0, 0.1895], ["Te", "4b", 0.1296, 0.2261, 0.7465], ["S", "2a", 0.0992, 0, 0.2227]], "relaxed_in": "r²SCAN+rVV10", "starting_structure": "a calculated one from the Open Quantum Materials Database"}, "values": {"r²SCAN_gap_without_the_coupling_eV": 0.24, "r²SCAN_gap_with_the_coupling_eV": 0.17, "valence_top_at": "near k = (0.02, 0.02, −0.02)", "conduction_bottom_at": "near k = (1, 0.01, −0.49)", "valence_spin_splitting_meV": 16, "valence_spin_splitting_coefficient_α_eV_Å": 0.67, "conduction_spin_splitting_meV": 16, "conduction_spin_splitting_coefficient_α_eV_Å": 0.87}, "ground_state": {"method": "r²SCAN+rVV10", "program": "dft", "energy_above_hull_meV_per_atom": 45, "magnetic_order": "none"}, "notes_on_the_results": {"notes": ["In so narrow a gap the coupling may have inverted the bands, which this calculation doesn't check.", "r²SCAN's gap with the coupling, 0.17 eV, is well under HSE06's with spin–orbit coupling, 0.68, which can make the spin splittings many times too large.", "Without the coupling, the valence edge at Γ has three levels within 339 meV. With it, the second pair of levels there lies 196 meV lower than the first, and the third 505 meV lower. The closest fit to one threefold level has a split-off energy of 320 meV. That doesn't count as a value, since levels so far apart may be unrelated, and fit by chance.", "Without the coupling, the conduction edge isn't a threefold level that lies clear of the other bands, so it gets no split-off energy.", "Spins at the valence edge: the band's two branches lie 16 meV apart. The edge lies 0.019 Å⁻¹ from Γ, where time reversal makes them meet, and 4.1 meV higher than the band there. Near Γ they part by 2αk, with a linear coefficient α of 0.67 eV Å roughly across [0 0 1] and next to nothing along it. The spins mix Rashba's pattern with Dresselhaus's. Their component along any one axis makes up at most 66% of their squared length, with each direction of k weighted by its splitting squared. By the same measure, Rashba's pattern makes up 77%. But the spin–orbit field that splits the branches keeps less to one axis than the spins do, since they follow it more fully along some axes than along others. The field's share, which is the largest α² over the sum of α² along α's three principal axes, is 51%, and counts as the overall share.", "Spins at the conduction edge: the band's two branches lie 16 meV apart. The edge lies 0.014 Å⁻¹ from the zone-boundary point k = (1, 0, −0.5), where time reversal makes them meet, and 3.8 meV lower than the band there. Near that point they part by 2αk, with a linear coefficient α of 0.87 eV Å along [0 1 0] and next to nothing across it. The spins keep mostly to one axis, roughly along [2 0 1]. Their component along it makes up 100% of their squared length, with each direction of k weighted by its splitting squared. By the same measure, Rashba's pattern makes up 55%."]}, "run_times": {"this_property": ["r²SCAN single point, 2 runs (8 atoms): 10 s (48 k-points) and 29 s (200 k-points) on 4 vCPUs (AMD EPYC).", "r²SCAN single point with band energies (8 atoms, 120 k-points, bands at 172 k-points): 16 s on 16 vCPUs (AMD EPYC).", "r²SCAN single point with band energies (8 atoms, 120 k-points, bands at 10 k-points): 18 s on 4 vCPUs (AMD EPYC).", "r²SCAN+SOC single point with band energies (8 atoms, 75 k-points, with a search for the band edges over many further k-points): 44 s on 16 vCPUs (AMD EPYC).", "Together these used 20 vCPU-minutes."]}}